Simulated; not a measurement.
{"material": "amorphous Hf₀.₇Ga₀.₃O₁.₈₅ on Ga₂AsP", "family": "amorphous insulators on silicon, germanium and other cubic channels", "design": {"channel": "Ga2AsP", "host": "Hf", "guest": "Ga", "share": 0.3, "nitrogen": 0}, "what": "one cell of amorphous Hf₀.₇Ga₀.₃O₁.₈₅", "formula": "Ga12Hf28O74", "method": "Quenched from the melt with the learned potential PET-MAD, which also gave the vibrations, and relaxed with its cell in r²SCAN (our DFT code). The gap with vibrations is from one snapshot, so its difference from the gap at rest is noisy. A gap is at Γ. It passes over one filled level for every 20 anions, and up to as many empty ones that are spread over fewer than ten atoms. The optical permittivity is from r²SCAN in VASP.", "check_against_measurements": {"summary": "This method failed its check, against internal photoemission from one group on 12 channels and photoemission from seven groups on silicon. Between channels, a change in the insulator's conduction edge over the channel's valence edge was 0.68 eV off (root mean square), where 0.5 was allowed and predicting no change gives 0.70. A change of insulator was 0.69 eV off for electrons, against 0.64, and 0.87 for holes, against 0.92. Without silica, both were about twice as far off as predicting no change. Against internal photoemission, the conduction edges of insulators other than silica lay 0.5 eV too low on silicon, on average, and 0.5 eV too high on germanium. Barriers for holes were 0.7 eV too high on average, and Al₂O₃'s and HfO₂'s on silicon 0.9 to 2.3 eV too high. Nine of the alloy channels weren't compared, SiGe among them. The channel's gap, which the barrier for electrons subtracts, is unchecked, as are the density, the permittivity and the bonds.", "properties": {}}, "caveats": ["By our own rule, a cell is partly crystallised if its cations' strongest Bragg peak is over half a perfect crystal's. Glassy ones have 0.15 to 0.4 of it, and some lie between.", "The hybrid's gaps of these glasses can miss those of real films by about 2 eV either way. Silica's is 9.9 eV against a measured 8.9 (Afanas'ev and Stesmans, 2000)."], "quench_ps": 13.8, "partly_crystallised": false, "density_g_cm3": 7.996, "optical_permittivity_zz": 3.961, "gap_ev": {"r2scan": 4.289, "hse06": 5.386, "dielectric_dependent_pbe0": 6.157, "dielectric_dependent_pbe0_with_vibrations": 5.964}, "cations": {"Ga": {"anions_around": 4.417, "median_bond_angstrom": 1.884}, "Hf": {"anions_around": 6.5, "median_bond_angstrom": 2.111}}, "largest_force_left_ev_angstrom": 0.041, "structure_from_learned_potential": {"lattice_angstrom": [[11.362, 0.0, 0.0], [0.0, 11.362, 0.0], [0.0, 0.0, 11.362]], "sites_fractional": [["Hf", 0.9856, 0.8243, 0.2297], ["Ga", 0.4039, 0.0246, 0.373], ["Ga", 0.2029, 0.7351, 0.6432], ["Ga", 0.8519, 0.7641, 0.659], ["Hf", 0.7182, 0.2114, 0.9503], ["O", 0.2411, 0.0973, 0.3903], ["O", 0.0419, 0.8209, 0.4095], ["O", 0.6815, 0.2365, 0.1489], ["Hf", 0.7605, 0.9284, 0.0848], ["O", 0.6662, 0.3273, 0.8161], ["O", 0.5224, 0.7787, 0.8642], ["O", 0.1211, 0.9864, 0.5608], ["Hf", 0.278, 0.8183, 0.1507], ["O", 0.3028, 0.5287, 0.5572], ["O", 0.6476, 0.0013, 0.2274], ["O", 0.3312, 0.6603, 0.2372], ["O", 0.7464, 0.8714, 0.9098], ["O", 0.9156, 0.9938, 0.2668], ["O", 0.4103, 0.9789, 0.8215], ["Ga", 0.0328, 0.9734, 0.7045], ["O", 0.3958, 0.7545, 0.0324], ["Hf", 0.466, 0.3587, 0.8591], ["Ga", 0.0078, 0.6661, 0.4533], ["Hf", 0.1935, 0.9139, 0.4204], ["O", 0.4605, 0.5032, 0.9821], ["O", 0.3978, 0.4528, 0.3357], ["Hf", 0.9464, 0.3027, 0.7355], ["O", 0.1806, 0.6598, 0.8977], ["O", 0.977, 0.4459, 0.1252], ["Ga", 0.7081, 0.5417, 0.7353], ["O", 0.9307, 0.2265, 0.2097], ["Hf", 0.3508, 0.6202, 0.4128], ["Hf", 0.2154, 0.4872, 0.9082], ["O", 0.699, 0.6989, 0.6736], ["O", 0.609, 0.0251, 0.0155], ["O", 0.7725, 0.5175, 0.2484], ["O", 0.9068, 0.2292, 0.8881], ["Hf", 0.5556, 0.6566, 0.9908], ["O", 0.3673, 0.0782, 0.0988], ["Hf", 0.4394, 0.0783, 0.6627], ["O", 0.0864, 0.3392, 0.6358], ["Hf", 0.7954, 0.5169, 0.433], ["O", 0.7022, 0.4599, 0.5738], ["Hf", 0.9108, 0.4753, 0.9515], ["Hf", 0.4023, 0.5001, 0.16], ["O", 0.4005, 0.3122, 0.1569], ["O", 0.5457, 0.4909, 0.7326], ["O", 0.2346, 0.3157, 0.4704], ["O", 0.5347, 0.2346, 0.9737], ["Hf", 0.3314, 0.2792, 0.3293], ["Hf", 0.2614, 0.2067, 0.0643], ["O", 0.6839, 0.8823, 0.4931], ["O", 0.0993, 0.1273, 0.0609], ["O", 0.9379, 0.6425, 0.9951], ["O", 0.232, 0.4954, 0.0908], ["O", 0.5855, 0.9462, 0.68], ["Hf", 0.7276, 0.034, 0.6267], ["O", 0.3424, 0.7132, 0.7243], ["O", 0.3531, 0.8926, 0.2973], ["O", 0.1482, 0.8434, 0.7526], ["O", 0.8627, 0.6773, 0.5228], ["O", 0.7902, 0.3391, 0.3793], ["O", 0.9339, 0.8599, 0.0585], ["O", 0.0195, 0.1861, 0.4237], ["O", 0.5956, 0.1506, 0.5738], ["O", 0.4687, 0.1585, 0.3174], ["O", 0.7943, 0.0843, 0.4624], ["O", 0.7971, 0.8096, 0.2519], ["Hf", 0.0584, 0.7938, 0.9255], ["Hf", 0.5327, 0.1418, 0.138], ["Hf", 0.8143, 0.3501, 0.1922], ["O", 0.8568, 0.4634, 0.7718], ["O", 0.9685, 0.6498, 0.2885], ["O", 0.2594, 0.7621, 0.4867], ["O", 0.0596, 0.4162, 0.8739], ["O", 0.7805, 0.3771, 0.0152], ["O", 0.6702, 0.6489, 0.392], ["Ga", 0.9756, 0.095, 0.9599], ["Hf", 0.3366, 0.821, 0.8682], ["Hf", 0.1389, 0.4617, 0.5225], ["Hf", 0.0556, 0.1238, 0.2535], ["O", 0.9235, 0.74, 0.8014], ["O", 0.0133, 0.9692, 0.8684], ["O", 0.1357, 0.9381, 0.2407], ["O", 0.8298, 0.0803, 0.0307], ["O", 0.5515, 0.598, 0.1662], ["O", 0.8141, 0.2478, 0.6221], ["O", 0.28, 0.139, 0.6655], ["O", 0.121, 0.7261, 0.1396], ["O", 0.1735, 0.5414, 0.3593], ["O", 0.2127, 0.8781, 0.9887], ["Hf", 0.1506, 0.1722, 0.5616], ["Ga", 0.6266, 0.7323, 0.5264], ["Ga", 0.6975, 0.6625, 0.2287], ["Hf", 0.7576, 0.9559, 0.3515], ["O", 0.0926, 0.6285, 0.5942], ["O", 0.8781, 0.9254, 0.649], ["O", 0.4698, 0.2599, 0.7125], ["O", 0.2989, 0.3117, 0.9303], ["O", 0.1912, 0.2537, 0.2246], ["O", 0.3319, 0.4735, 0.7821], ["O", 0.4, 0.9804, 0.5232], ["Ga", 0.4148, 0.5734, 0.6728], ["Ga", 0.8681, 0.2262, 0.4604], ["O", 0.97, 0.4836, 0.4595], ["O", 0.7059, 0.5978, 0.8964], ["Ga", 0.8096, 0.7225, 0.9256], ["Hf", 0.0926, 0.5561, 0.1998], ["Hf", 0.6343, 0.3088, 0.6482], ["Hf", 0.5942, 0.9442, 0.8547], ["O", 0.4823, 0.6585, 0.5317], ["O", 0.7032, 0.0922, 0.8009], ["O", 0.0198, 0.1395, 0.6894], ["O", 0.6936, 0.7416, 0.0766]]}, "structure_after_r2scan": {"lattice_angstrom": [[11.346, 0.011, -0.121], [0.011, 11.088, -0.128], [-0.121, -0.128, 11.588]], "sites_fractional": [["Hf", 0.9872, 0.8243, 0.2249], ["Ga", 0.4103, 0.0207, 0.3788], ["Ga", 0.2042, 0.7423, 0.6381], ["Ga", 0.8591, 0.7611, 0.6549], ["Hf", 0.7118, 0.2099, 0.9496], ["O", 0.2465, 0.0981, 0.3967], ["O", 0.0367, 0.8289, 0.4045], ["O", 0.6745, 0.2409, 0.1566], ["Hf", 0.7611, 0.9292, 0.0859], ["O", 0.6627, 0.3288, 0.8202], ["O", 0.5164, 0.7746, 0.8666], ["O", 0.1233, 0.9843, 0.5628], ["Hf", 0.2789, 0.8235, 0.1484], ["O", 0.3002, 0.5319, 0.5549], ["O", 0.6461, 0.0001, 0.2259], ["O", 0.3247, 0.655, 0.2357], ["O", 0.746, 0.8642, 0.9139], ["O", 0.9081, 0.9975, 0.2564], ["O", 0.413, 0.9794, 0.8201], ["Ga", 0.0384, 0.9741, 0.709], ["O", 0.3963, 0.7591, 0.0357], ["Hf", 0.4662, 0.357, 0.8589], ["Ga", 0.0028, 0.6704, 0.4453], ["Hf", 0.192, 0.9164, 0.4202], ["O", 0.4526, 0.5044, 0.9822], ["O", 0.4025, 0.4508, 0.336], ["Hf", 0.9514, 0.3052, 0.7364], ["O", 0.1895, 0.6637, 0.8981], ["O", 0.9834, 0.4473, 0.1222], ["Ga", 0.7055, 0.5425, 0.7378], ["O", 0.9307, 0.2346, 0.2113], ["Hf", 0.3515, 0.6184, 0.4122], ["Hf", 0.2213, 0.4855, 0.9061], ["O", 0.7048, 0.7001, 0.6733], ["O", 0.612, 0.0272, 0.0128], ["O", 0.7764, 0.5238, 0.2544], ["O", 0.9093, 0.2404, 0.8906], ["Hf", 0.5543, 0.6595, 0.9956], ["O", 0.3637, 0.0716, 0.0969], ["Hf", 0.4405, 0.0736, 0.6649], ["O", 0.0814, 0.3443, 0.6293], ["Hf", 0.7874, 0.5171, 0.436], ["O", 0.7016, 0.4588, 0.5764], ["Hf", 0.9157, 0.4613, 0.9564], ["Hf", 0.4038, 0.4951, 0.1605], ["O", 0.4008, 0.3046, 0.1596], ["O", 0.5444, 0.4896, 0.7306], ["O", 0.237, 0.3159, 0.473], ["O", 0.5332, 0.2359, 0.9758], ["Hf", 0.3311, 0.2767, 0.3337], ["Hf", 0.2611, 0.2072, 0.0652], ["O", 0.6819, 0.8857, 0.49], ["O", 0.0961, 0.1317, 0.0637], ["O", 0.9374, 0.6378, 0.9846], ["O", 0.2334, 0.4854, 0.0862], ["O", 0.5902, 0.9345, 0.6805], ["Hf", 0.7282, 0.0291, 0.6242], ["O", 0.3408, 0.7159, 0.7224], ["O", 0.3533, 0.8894, 0.2992], ["O", 0.1536, 0.8486, 0.7545], ["O", 0.8584, 0.6838, 0.5136], ["O", 0.786, 0.3368, 0.3805], ["O", 0.9331, 0.8586, 0.0577], ["O", 0.0196, 0.1856, 0.4235], ["O", 0.5958, 0.1461, 0.5748], ["O", 0.4696, 0.1548, 0.3181], ["O", 0.7994, 0.08, 0.4654], ["O", 0.8021, 0.8036, 0.2574], ["Hf", 0.0594, 0.7952, 0.9287], ["Hf", 0.5311, 0.1398, 0.1394], ["Hf", 0.8081, 0.3532, 0.1951], ["O", 0.8536, 0.4646, 0.7767], ["O", 0.981, 0.6497, 0.2822], ["O", 0.2583, 0.7637, 0.4848], ["O", 0.0647, 0.4147, 0.869], ["O", 0.7773, 0.3764, 0.0207], ["O", 0.6584, 0.6488, 0.3941], ["Ga", 0.9736, 0.1009, 0.9603], ["Hf", 0.3331, 0.8206, 0.8703], ["Hf", 0.1355, 0.4641, 0.5173], ["Hf", 0.0532, 0.1278, 0.2524], ["O", 0.9311, 0.7383, 0.7952], ["O", 0.0108, 0.9706, 0.8701], ["O", 0.1344, 0.9421, 0.2409], ["O", 0.8292, 0.0849, 0.0274], ["O", 0.5537, 0.5875, 0.1666], ["O", 0.8154, 0.2456, 0.6252], ["O", 0.2823, 0.1386, 0.6654], ["O", 0.1223, 0.7266, 0.1308], ["O", 0.1778, 0.5328, 0.3577], ["O", 0.2115, 0.884, 0.9892], ["Hf", 0.1531, 0.1737, 0.5631], ["Ga", 0.6231, 0.7362, 0.5307], ["Ga", 0.6909, 0.6665, 0.2345], ["Hf", 0.7574, 0.955, 0.349], ["O", 0.0891, 0.6378, 0.5858], ["O", 0.8827, 0.9263, 0.6506], ["O", 0.472, 0.2555, 0.7135], ["O", 0.3014, 0.3059, 0.9295], ["O", 0.1927, 0.2531, 0.2278], ["O", 0.331, 0.4698, 0.7784], ["O", 0.4036, 0.9744, 0.5241], ["Ga", 0.4123, 0.5725, 0.672], ["Ga", 0.8683, 0.2271, 0.4636], ["O", 0.9661, 0.4883, 0.453], ["O", 0.6981, 0.6019, 0.897], ["Ga", 0.8158, 0.7167, 0.9074], ["Hf", 0.1049, 0.5547, 0.1979], ["Hf", 0.6351, 0.3075, 0.6529], ["Hf", 0.5951, 0.9395, 0.8523], ["O", 0.4806, 0.6589, 0.5363], ["O", 0.7011, 0.0909, 0.7998], ["O", 0.0282, 0.1417, 0.6951], ["O", 0.6732, 0.7556, 0.0922]]}, "run_times": ["r²SCAN and HSE06 on the channel's crystal in our DFT code (8 atoms): 49 s on 16 vCPUs (AMD EPYC).", "melt, quench and vibrations of the glass with PET-MAD, 6 runs (114 atoms): 1,248 to 3,515 s each on 4 vCPUs (AMD EPYC, Intel Xeon).", "r²SCAN relaxation of the glass in our DFT code, 6 runs (114 atoms): 141 to 385 s each on 16 vCPUs (AMD EPYC).", "levels of the glass in our DFT code, once with HSE06 and twice with dielectric-dependent PBE0, 6 runs (114 atoms): 635 to 1,113 s each on 16 vCPUs (AMD EPYC, Intel Xeon).", "melt and quench of the insulator on the channel with PET-MAD, 10 runs (231 atoms): 553 to 1,708 s each on 16 vCPUs (AMD EPYC, Intel Xeon).", "r²SCAN relaxation of the stack in our DFT code, 10 runs (231 atoms): 288 to 601 s each on 16 vCPUs (AMD EPYC, Intel Xeon)."]}